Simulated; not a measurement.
{"formula": "IrCuIn4", "space_group": "I4/mcm", "property": "orbital make-up of the electronic states", "method": {"name": "r²SCAN, with Löwdin's projections of the states", "program": "our DFT code", "known_error": "In our tests on 61 crystals, our DFT code and VASP agreed within 0.05 eV on a centre and 1 point on a share nine times in ten, but another choice of orbitals often changes a share by 10 to 60% of itself, and typically moves a centre by 0.1 eV, or by 0.3 for an early metal's d and 0.7 for a metal's p."}, "notes": ["Our DFT code projects the states on free atoms' orbitals, made orthogonal by Löwdin's method, and our own script averages over energy, so counts and shares are approximate.", "A shell's centre is the mean energy of the middle 80% of its filled states, over all its element's atoms, and its marks are the means around their 10% and 90% points. Its count includes its share of the bonds, so a formally empty shell has one too.", "Energies are from the Fermi level, and states are counted down to −12 eV, or −17 for In 5s and In 5p. A shell may have gaps between its marks, so its centre is a mean and needn't be a level. Weight in a distant band can pull a mark far out, and the centre too.", "Densities of states are of both spins, and are converged to about 5%, except beside narrow peaks and in dips. Those at the Fermi level are averaged over about 0.1 eV, so beside a steep edge they take in its tail.", "The rest of the states lies in shells that aren't named, such as most elements' outer s, or in no orbital, as between the atoms. Most metals' empty p shells aren't projected on, so their neighbours' counts and shares take in part of that weight.", "These states are calculated without spin–orbit coupling, which would split In 5p and Ir 5d."], "structure": {"cell": {"a": 6.595, "c": 11.045}, "sites": [["Ir", "4a", 0, 0, 0.25], ["Cu", "4c", 0, 0, 0], ["In", "16l", 0.1658, 0.6658, 0.1321]], "relaxed_in": "r²SCAN", "starting_structure": "a calculated one from the Alexandria database"}, "values": {"filled_shells": {"Ir 5d": {"electrons_per_atom": 8.2, "centre_eV": -2.71, "lower_mark_eV": -4.7, "upper_mark_eV": -1.0}, "Cu 3d": {"electrons_per_atom": 9.7, "centre_eV": -3.14, "lower_mark_eV": -4.1, "upper_mark_eV": -2.1}, "In 5s": {"electrons_per_atom": 1.1, "centre_eV": -5.65, "lower_mark_eV": -9.0, "upper_mark_eV": -1.6}, "In 5p": {"electrons_per_atom": 2.0, "centre_eV": -3.71, "lower_mark_eV": -8.0, "upper_mark_eV": -0.6}}, "states_at_the_fermi_level_per_eV_per_atom": 0.48, "mean_states_per_eV_per_atom_in_ranges_from_the_fermi_level": {"−1.5 to 0 eV": 0.44, "−0.3 to 0 eV": 0.48, "0 to 0.3 eV": 0.52, "0 to 1.5 eV": 0.36}, "shares_at_the_fermi_level_percent": {"In 5p": 54, "Ir 5d": 19, "In 5s": 16, "Cu 3d": 4, "the rest": 6}, "states_at_the_fermi_level_per_eV_per_atom_of_its_element": {"Ir 5d": 0.56, "Cu 3d": 0.13, "In 5s": 0.12, "In 5p": 0.38}}, "ground_state": {"method": "r²SCAN", "program": "our DFT code", "energy_above_hull_meV_per_atom": 59, "magnetic_order": "none"}, "notes_on_the_results": {"notes": ["Within 1.5 eV of the Fermi level the density of states, per eV and atom and averaged over about 0.1 eV, is highest (0.54) at +0.20 eV. Within 1.5 eV of the Fermi level it is lowest (0.24) at +1.00 eV."]}, "run_times": {"this_property": ["Our DFT code, r²SCAN single point with density of states (12 atoms, 7×7×7 k-mesh, 12×12×12 k-mesh for the density of states): 56 s on 16 vCPUs (Intel Xeon)."]}}